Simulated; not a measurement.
{"material": "Mg on AlN(0001)", "family": "contacts to nitride semiconductors", "design": {"semiconductor": "AlN", "face": "(0001)", "contact": "Mg"}, "name": "Mg on AlN(0001)", "semiconductor": "AlN", "semiconductor_face": "(0001)", "contact": "Mg", "contact_structure": "hcp", "contact_space_group": "P6_3/mmc", "spin": "none, so any magnetic order is left out", "terminating_element": null, "segregated_element": null, "method": "Periodic cells of alternating semiconductor and contact, each with two interfaces and its own orientation of the contact, which takes the strain. The learned potential PET-MAD chose each cell's endings and arrangement. Our DFT code then relaxed all but the semiconductor's middle in r²SCAN (PAW, 480 eV). A barrier joins r²SCAN's Fermi level to the bulk's HSE06 band edges through the electrostatic potential in that middle, with spin–orbit coupling in the valence edge. It is the named face's, and the interface energy is the mean of that face's and the opposite one's. The interface energy is against the bulk semiconductor and the strained contact, whose strain energy is the learned potential's, at the chemical potentials given, which are in the middle of any range that is left free, and against the pure element for any added atoms. That with no reservoir has each cell at the potentials that favour it least, of those that the two crystals allow. A relaxation has settled once its forces are under 0.12 eV/Å and the next step promises under 0.03 eV, or once they are under 0.35 eV/Å and two steps have gained under 0.03 eV.", "check_against_measurements": {"summary": "This method failed its comparison with measurements on such contacts. Against published electron barriers of 13 contacts on GaN and AlN, it was 1.16 eV off (root mean square), though studies of n-type and p-type layers differ by more than that among themselves. Within one study, the difference between two contacts was 1.00 eV off, which is worse than the 0.42 eV of predicting none. AlGaN₂, BN, most compounds and interface energies are unchecked. That comparison came before the search was made to favour stoichiometric faces, and a rerun of most of its cases was still worse than predicting none. The calculated gaps of GaN and AlN are 3.15 and 5.61 eV, against a measured 3.43 (Liu et al., MRS Proceedings) and 6.02 (Physical Review B 82, 075208, 2010). So these values are this method's, and aren't known to be a real contact's.", "properties": {}}, "notes": ["on this polar face the barrier is rough, as the potential's slope in the semiconductor's middle is followed in a straight line to the face", "every interface is clean and at 0 K; the search lets the outer 3 to 4 Å of each crystal mix, which for a reactive metal can take up most or all of the contact, as that may be only 11 Å thick", "the search is short and can miss the lowest arrangement, and the barriers have no image lowering or band bending", "the k-mesh is shifted to leave out the zone's centre, so states at a band's very edge aren't sampled; a negative barrier means that the Fermi level lies in the band, and its size is rough", "VASP supplied the band edges' small steps from the k-mesh to the true extrema, and the spin–orbit shift", "in choosing the cells, any more or less N than a stoichiometric face has was priced at whichever end of the semiconductor's range of chemical potentials favours it least", "the search could add or remove outer atoms, so the element that meets the contact needn't be the one that usually ends this face"], "electron_barrier_eV": 2.18, "hole_barrier_eV": 3.43, "hse06_band_gap_eV": 5.61, "interface_energy_J_per_m2": 1.42, "interface_energy_with_no_reservoir_J_per_m2": 1.42, "values_are": "means over the cells", "cells_without_a_result": 0, "barrier_standard_error_eV": 0.16, "barrier_standard_error_is": "from the 0.27 eV by which such a contact's cells usually scatter", "chemical_potentials_against_the_elements_eV": {"Al": -1.63, "N": -1.63, "Mg": 0.0}, "cells": [{"contact_face": "(0001)", "contact_strains_percent": [-2.4, -2.4], "area_angstrom2": 25.1, "formula": "Al27Mg18N27", "electron_barrier_eV": 2.16, "hole_barrier_eV": 3.44, "interface_energy_J_per_m2": 1.37, "rough_electron_barrier_at_the_opposite_face_eV": 1.35, "k_mesh": [6, 6, 1], "largest_force_eV_per_angstrom": 0.046, "relaxation_settled": true, "thickest_mixed_layer_angstrom": 0.0, "contact_atoms": 18, "contact_atoms_over_3.6_angstrom_from_the_semiconductors": 12, "structure_from_the_learned_potential": {"lattice_angstrom": [[0.0, 5.38, 0.0], [-4.659, -2.69, 0.0], [-1.569, 0.888, 37.716]], "species": ["Mg", "Mg", "Mg", "Mg", "Mg", "Mg", "N", "N", "N", "Al", "Al", "Al", "N", "N", "N", "Al", "Al", "Al", "N", "N", "N", "Al", "Al", "Al", "N", "N", "N", "Al", "Al", "Al", "N", "N", "N", "Al", "Al", "Al", "N", "N", "N", "Al", "Al", "Al", "N", "N", "N", "Al", "Al", "Al", "N", "N", "N", "Al", "Al", "Al", "N", "N", "N", "Al", "Al", "Al", "Mg", "Mg", "Mg", "Mg", "Mg", "Mg", "Mg", "Mg", "Mg", "Mg", "Mg", "Mg"], "cartesian_positions_angstrom": [[-4.652, -0.899, -14.503], [-3.099, 1.791, -14.503], [-1.546, 4.48, -14.503], [-1.542, 0.896, -11.995], [-3.095, 3.585, -11.994], [-4.648, 0.896, -11.994], [-4.66, -2.692, -10.39], [-1.553, 2.688, -10.39], [-3.106, -0.002, -10.39], [-4.658, -0.898, -9.659], [-3.105, 1.792, -9.659], [-1.552, 4.481, -9.659], [0.0, 1.792, -7.805], [-3.106, 1.793, -7.805], [-1.553, -0.898, -7.805], [-1.553, 2.689, -7.158], [-0.001, -0.001, -7.158], [-3.106, -0.001, -7.158], [-3.106, -0.001, -5.292], [-0.0, -0.001, -5.292], [-1.553, 2.689, -5.292], [-0.0, 1.793, -4.661], [-1.553, 4.482, -4.661], [-3.106, 1.793, -4.661], [0.0, 1.793, -2.781], [-1.553, 4.483, -2.781], [-3.106, 1.793, -2.781], [-3.106, 0.0, -2.193], [0.0, 0.0, -2.193], [-1.553, 2.69, -2.193], [-3.106, 0.0, -0.294], [0.0, 0.0, -0.294], [-1.553, 2.69, -0.294], [0.0, 1.793, 0.294], [-1.553, 4.483, 0.294], [-3.106, 1.793, 0.294], [0.0, 1.793, 2.193], [-1.553, 4.483, 2.193], [-3.106, 1.793, 2.193], [-3.106, 0.0, 2.781], [0.0, 0.0, 2.781], [-1.553, 2.69, 2.781], [-3.106, 0.0, 4.692], [0.0, 0.0, 4.692], [-1.553, 2.69, 4.692], [-0.0, 1.794, 5.259], [-1.553, 4.484, 5.259], [-3.106, 1.794, 5.259], [-3.105, 1.794, 7.179], [-1.552, -0.896, 7.179], [0.001, 1.794, 7.179], [-1.552, 2.691, 7.732], [0.0, 0.001, 7.732], [-3.105, 0.001, 7.732], [-0.002, 0.0, 9.661], [-1.554, 2.69, 9.661], [-3.107, 0.0, 9.661], [-0.002, 1.794, 10.252], [-3.108, 1.794, 10.252], [-1.555, -0.896, 10.252], [-1.552, 2.688, 12.698], [0.001, 5.378, 12.698], [-3.105, -0.002, 12.698], [-1.554, 4.476, 15.365], [-0.002, 1.786, 15.365], [-3.108, 1.786, 15.365], [-1.556, 2.681, 17.986], [-3.109, -0.008, 17.986], [-0.004, 5.371, 17.986], [-3.111, 1.783, 20.604], [-0.005, 1.783, 20.604], [-1.558, 4.473, 20.604]]}, "structure_relaxed_in_r2scan": {"lattice_angstrom": [[0.0, 5.38, 0.0], [-4.659, -2.69, 0.0], [-1.572, 0.893, 37.752]], "species": ["Mg", "Mg", "Mg", "Mg", "Mg", "Mg", "N", "N", "N", "Al", "Al", "Al", "N", "N", "N", "Al", "Al", "Al", "N", "N", "N", "Al", "Al", "Al", "N", "N", "N", "Al", "Al", "Al", "N", "N", "N", "Al", "Al", "Al", "N", "N", "N", "Al", "Al", "Al", "N", "N", "N", "Al", "Al", "Al", "N", "N", "N", "Al", "Al", "Al", "N", "N", "N", "Al", "Al", "Al", "Mg", "Mg", "Mg", "Mg", "Mg", "Mg", "Mg", "Mg", "Mg", "Mg", "Mg", "Mg"], "cartesian_positions_angstrom": [[-4.651, -0.898, -14.535], [-3.098, 1.792, -14.535], [-1.545, 4.482, -14.535], [-1.541, 0.894, -12.04], [-3.094, 3.584, -12.04], [-4.646, 0.894, -12.04], [-4.659, -2.69, -10.31], [-1.553, 2.69, -10.31], [-3.106, -0.0, -10.31], [-4.658, -0.897, -9.663], [-3.105, 1.793, -9.663], [-1.552, 4.483, -9.663], [-0.0, 1.793, -7.765], [-3.106, 1.793, -7.765], [-1.553, -0.896, -7.765], [-1.553, 2.69, -7.175], [0.0, -0.0, -7.175], [-3.106, -0.0, -7.175], [-3.106, 0.0, -5.275], [-0.0, -0.0, -5.275], [-1.553, 2.69, -5.275], [0.0, 1.793, -4.679], [-1.553, 4.483, -4.679], [-3.106, 1.793, -4.679], [0.0, 1.793, -2.781], [-1.553, 4.483, -2.781], [-3.106, 1.793, -2.781], [-3.106, 0.0, -2.193], [0.0, 0.0, -2.193], [-1.553, 2.69, -2.193], [-3.106, 0.0, -0.294], [0.0, 0.0, -0.294], [-1.553, 2.69, -0.294], [0.0, 1.793, 0.294], [-1.553, 4.483, 0.294], [-3.106, 1.793, 0.294], [0.0, 1.793, 2.193], [-1.553, 4.483, 2.193], [-3.106, 1.793, 2.193], [-3.106, 0.0, 2.781], [0.0, 0.0, 2.781], [-1.553, 2.69, 2.781], [-3.106, 0.0, 4.678], [-0.0, 0.0, 4.678], [-1.553, 2.69, 4.678], [-0.0, 1.793, 5.271], [-1.553, 4.483, 5.271], [-3.106, 1.793, 5.271], [-3.107, 1.793, 7.168], [-1.554, -0.896, 7.168], [-0.001, 1.793, 7.168], [-1.554, 2.69, 7.762], [-0.001, -0.0, 7.762], [-3.107, 0.0, 7.762], [-0.0, -0.0, 9.664], [-1.553, 2.69, 9.664], [-3.106, -0.0, 9.664], [0.0, 1.793, 10.293], [-3.105, 1.793, 10.293], [-1.552, -0.897, 10.293], [-1.566, 2.696, 12.793], [-0.014, 5.386, 12.793], [-3.12, 0.006, 12.793], [-1.542, 4.47, 15.43], [0.011, 1.78, 15.43], [-3.095, 1.78, 15.43], [-1.558, 2.684, 18.038], [-3.111, -0.006, 18.038], [-0.006, 5.374, 18.038], [-3.103, 1.781, 20.637], [0.003, 1.781, 20.637], [-1.55, 4.47, 20.637]]}}, {"contact_face": "(10-10)", "contact_strains_percent": [4.4, -2.4], "area_angstrom2": 33.4, "formula": "Al36Mg20N36", "electron_barrier_eV": 2.14, "hole_barrier_eV": 3.47, "interface_energy_J_per_m2": 1.39, "rough_electron_barrier_at_the_opposite_face_eV": 1.29, "k_mesh": [6, 6, 1], "largest_force_eV_per_angstrom": 0.051, "relaxation_settled": true, "thickest_mixed_layer_angstrom": 0.0, "contact_atoms": 20, "contact_atoms_over_3.6_angstrom_from_the_semiconductors": 12, "structure_from_the_learned_potential": {"lattice_angstrom": [[6.212, 0.0, 0.0], [-3.106, 5.38, 0.0], [-0.019, 1.782, 35.113]], "species": ["Mg", "Mg", "Mg", "Mg", "Mg", "Mg", "Mg", "Mg", "N", "N", "N", "N", "Al", "Al", "Al", "Al", "N", "N", "N", "N", "Al", "Al", "Al", "Al", "N", "N", "N", "N", "Al", "Al", "Al", "Al", "N", "N", "N", "N", "Al", "Al", "Al", "Al", "N", "N", "N", "N", "Al", "Al", "Al", "Al", "N", "N", "N", "N", "Al", "Al", "Al", "Al", "N", "N", "N", "N", "Al", "Al", "Al", "Al", "N", "N", "N", "N", "Al", "Al", "Al", "Al", "N", "N", "N", "N", "Al", "Al", "Al", "Al", "Mg", "Mg", "Mg", "Mg", "Mg", "Mg", "Mg", "Mg", "Mg", "Mg", "Mg", "Mg"], "cartesian_positions_angstrom": [[1.56, 4.479, -14.508], [3.113, 1.789, -14.508], [0.007, 1.789, -14.509], [-1.546, 4.479, -14.509], [3.119, 3.585, -11.996], [4.672, 0.896, -11.996], [0.013, 3.586, -11.996], [1.566, 0.896, -11.996], [3.106, -0.002, -10.388], [1.552, 2.688, -10.389], [-1.553, 2.688, -10.388], [-0.001, -0.002, -10.389], [3.106, 1.792, -9.659], [1.554, 4.481, -9.659], [-1.552, 4.482, -9.659], [0.001, 1.792, -9.658], [3.106, 1.792, -7.806], [1.552, 4.482, -7.805], [-0.0, 1.792, -7.805], [-1.552, 4.482, -7.806], [1.552, 2.689, -7.159], [3.105, -0.001, -7.158], [4.658, 2.689, -7.158], [-0.0, -0.001, -7.159], [-0.0, -0.001, -5.292], [-1.553, 2.689, -5.292], [3.106, -0.001, -5.292], [1.552, 2.689, -5.293], [1.553, 4.482, -4.662], [3.105, 1.793, -4.662], [-1.554, 4.482, -4.662], [-0.0, 1.792, -4.662], [1.553, 4.483, -2.781], [3.106, 1.793, -2.781], [-1.553, 4.483, -2.781], [0.0, 1.793, -2.781], [0.0, 0.0, -2.193], [-1.553, 2.69, -2.193], [3.106, 0.0, -2.193], [1.553, 2.69, -2.193], [0.0, 0.0, -0.294], [-1.553, 2.69, -0.294], [3.106, 0.0, -0.294], [1.553, 2.69, -0.294], [1.553, 4.483, 0.294], [3.106, 1.793, 0.294], [-1.553, 4.483, 0.294], [0.0, 1.793, 0.294], [1.553, 4.483, 2.193], [3.106, 1.793, 2.193], [-1.553, 4.483, 2.193], [0.0, 1.793, 2.193], [0.0, 0.0, 2.781], [-1.553, 2.69, 2.781], [3.106, 0.0, 2.781], [1.553, 2.69, 2.781], [0.0, -0.0, 4.692], [-1.553, 2.69, 4.692], [3.107, -0.0, 4.692], [1.554, 2.69, 4.692], [1.553, 4.483, 5.259], [3.106, 1.793, 5.258], [-1.552, 4.484, 5.259], [0.001, 1.794, 5.258], [1.554, 4.484, 7.18], [3.107, 1.795, 7.179], [-1.553, 4.484, 7.179], [0.0, 1.794, 7.178], [3.106, 0.001, 7.731], [1.553, 2.691, 7.731], [0.0, 0.002, 7.731], [-1.552, 2.691, 7.731], [1.551, 2.69, 9.66], [3.104, 0.0, 9.66], [4.657, 2.69, 9.661], [3.104, 5.38, 9.66], [-1.556, 4.483, 10.251], [-0.003, 1.794, 10.251], [3.103, 1.794, 10.251], [1.55, 4.483, 10.251], [4.659, 2.688, 12.697], [3.106, 5.378, 12.697], [1.553, 2.688, 12.697], [3.106, -0.002, 12.697], [-0.001, 1.787, 15.364], [-1.554, 4.476, 15.364], [3.104, 1.786, 15.36], [1.551, 4.476, 15.36], [-0.007, -0.014, 17.986], [-1.56, 2.676, 17.986], [1.546, 2.676, 17.983], [3.099, -0.014, 17.983]]}, "structure_relaxed_in_r2scan": {"lattice_angstrom": [[6.212, 0.0, 0.0], [-3.106, 5.38, 0.0], [-0.061, 1.814, 35.178]], "species": ["Mg", "Mg", "Mg", "Mg", "Mg", "Mg", "Mg", "Mg", "N", "N", "N", "N", "Al", "Al", "Al", "Al", "N", "N", "N", "N", "Al", "Al", "Al", "Al", "N", "N", "N", "N", "Al", "Al", "Al", "Al", "N", "N", "N", "N", "Al", "Al", "Al", "Al", "N", "N", "N", "N", "Al", "Al", "Al", "Al", "N", "N", "N", "N", "Al", "Al", "Al", "Al", "N", "N", "N", "N", "Al", "Al", "Al", "Al", "N", "N", "N", "N", "Al", "Al", "Al", "Al", "N", "N", "N", "N", "Al", "Al", "Al", "Al", "Mg", "Mg", "Mg", "Mg", "Mg", "Mg", "Mg", "Mg", "Mg", "Mg", "Mg", "Mg"], "cartesian_positions_angstrom": [[1.572, 4.475, -14.546], [3.125, 1.785, -14.546], [0.019, 1.785, -14.547], [-1.534, 4.475, -14.547], [3.124, 3.581, -12.038], [4.677, 0.892, -12.038], [0.018, 3.581, -12.038], [1.571, 0.892, -12.038], [3.105, 0.0, -10.311], [1.552, 2.69, -10.31], [-1.554, 2.69, -10.311], [-0.001, 0.0, -10.311], [3.106, 1.793, -9.663], [1.552, 4.483, -9.663], [-1.553, 4.483, -9.663], [-0.0, 1.794, -9.663], [3.105, 1.794, -7.766], [1.552, 4.483, -7.766], [-0.001, 1.794, -7.766], [-1.554, 4.484, -7.765], [1.552, 2.69, -7.174], [3.105, 0.0, -7.175], [4.658, 2.69, -7.175], [-0.001, 0.001, -7.174], [-0.001, 0.0, -5.275], [-1.554, 2.69, -5.276], [3.105, 0.0, -5.276], [1.552, 2.69, -5.275], [1.552, 4.483, -4.679], [3.105, 1.794, -4.679], [-1.554, 4.483, -4.679], [-0.001, 1.794, -4.679], [1.553, 4.483, -2.781], [3.106, 1.793, -2.781], [-1.553, 4.483, -2.781], [0.0, 1.793, -2.781], [0.0, 0.0, -2.193], [-1.553, 2.69, -2.193], [3.106, 0.0, -2.193], [1.553, 2.69, -2.193], [0.0, 0.0, -0.294], [-1.553, 2.69, -0.294], [3.106, 0.0, -0.294], [1.553, 2.69, -0.294], [1.553, 4.483, 0.294], [3.106, 1.793, 0.294], [-1.553, 4.483, 0.294], [0.0, 1.793, 0.294], [1.553, 4.483, 2.193], [3.106, 1.793, 2.193], [-1.553, 4.483, 2.193], [0.0, 1.793, 2.193], [0.0, 0.0, 2.781], [-1.553, 2.69, 2.781], [3.106, 0.0, 2.781], [1.553, 2.69, 2.781], [0.0, -0.001, 4.678], [-1.552, 2.689, 4.678], [3.106, -0.001, 4.678], [1.553, 2.689, 4.678], [1.554, 4.482, 5.272], [3.106, 1.792, 5.272], [-1.552, 4.482, 5.272], [0.0, 1.792, 5.272], [1.554, 4.481, 7.169], [3.107, 1.791, 7.169], [-1.552, 4.481, 7.169], [0.001, 1.791, 7.169], [3.107, -0.002, 7.764], [1.554, 2.688, 7.763], [0.001, -0.002, 7.763], [-1.552, 2.688, 7.763], [1.556, 2.687, 9.665], [3.108, -0.003, 9.665], [4.662, 2.687, 9.665], [3.108, 5.377, 9.665], [-1.55, 4.48, 10.294], [0.002, 1.79, 10.294], [3.108, 1.79, 10.294], [1.556, 4.48, 10.294], [4.653, 2.691, 12.788], [3.1, 5.381, 12.788], [1.547, 2.691, 12.787], [3.1, 0.002, 12.787], [-0.006, 1.79, 15.41], [-1.559, 4.48, 15.41], [3.1, 1.79, 15.409], [1.547, 4.48, 15.409], [-0.017, -0.002, 18.022], [-1.57, 2.688, 18.022], [1.536, 2.688, 18.021], [3.089, -0.002, 18.021]]}}, {"contact_face": "(0001)", "contact_strains_percent": [-2.4, -2.4], "area_angstrom2": 58.5, "formula": "Al63Mg41N63", "electron_barrier_eV": 2.23, "hole_barrier_eV": 3.38, "interface_energy_J_per_m2": 1.5, "rough_electron_barrier_at_the_opposite_face_eV": 1.41, "k_mesh": [4, 4, 1], "largest_force_eV_per_angstrom": 0.071, "relaxation_settled": true, "thickest_mixed_layer_angstrom": 0.0, "contact_atoms": 41, "contact_atoms_over_3.6_angstrom_from_the_semiconductors": 28, "structure_from_the_learned_potential": {"lattice_angstrom": [[-1.553, 8.069, 0.0], [-6.212, -5.38, 0.0], [0.344, -0.715, 37.87]], "species": ["Mg", "Mg", "Mg", "Mg", "Mg", "Mg", "Mg", "Mg", "Mg", "Mg", "Mg", "Mg", "Mg", "N", "N", "N", "N", "N", "N", "N", "Al", "Al", "Al", "Al", "Al", "Al", "Al", "N", "N", "N", "N", "N", "N", "N", "Al", "Al", "Al", "Al", "Al", "Al", "Al", "N", "N", "N", "N", "N", "N", "N", "Al", "Al", "Al", "Al", "Al", "Al", "Al", "N", "N", "N", "N", "N", "N", "N", "Al", "Al", "Al", "Al", "Al", "Al", "Al", "N", "N", "N", "N", "N", "N", "N", "Al", "Al", "Al", "Al", "Al", "Al", "Al", "N", "N", "N", "N", "N", "N", "N", "Al", "Al", "Al", "Al", "Al", "Al", "Al", "N", "N", "N", "N", "N", "N", "N", "Al", "Al", "Al", "Al", "Al", "Al", "Al", "N", "N", "N", "N", "N", "N", "N", "Al", "Al", "Al", "Al", "Al", "Al", "Al", "N", "N", "N", "N", "N", "N", "N", "Al", "Al", "Al", "Al", "Al", "Al", "Al", "Mg", "Mg", "Mg", "Mg", "Mg", "Mg", "Mg", "Mg", "Mg", "Mg", "Mg", "Mg", "Mg", "Mg", "Mg", "Mg", "Mg", "Mg", "Mg", "Mg", "Mg", "Mg", "Mg", "Mg", "Mg", "Mg", "Mg", "Mg"], "cartesian_positions_angstrom": [[-4.044, 2.77, -14.531], [-3.476, 5.875, -14.533], [-4.422, -0.312, -14.528], [-4.891, -3.255, -14.525], [-1.164, 3.994, -14.525], [-6.828, 1.707, -14.528], [-1.548, 0.9, -14.048], [-3.141, -1.697, -11.916], [-6.27, 3.502, -11.913], [-2.997, 3.575, -11.915], [-1.603, 6.317, -11.896], [-4.595, 0.924, -11.894], [-6.213, -1.859, -11.892], [-3.111, 5.4, -10.41], [-4.638, 2.679, -10.41], [-4.678, -2.707, -10.409], [-6.212, -0.002, -10.378], [-3.17, -0.033, -10.353], [-7.706, 2.647, -10.352], [-1.549, 2.76, -10.352], [-3.055, 1.771, -9.688], [-1.56, -0.844, -9.689], [-6.256, -3.622, -9.689], [-4.659, 4.481, -9.675], [-1.552, 4.51, -9.621], [-6.188, 1.778, -9.621], [-4.682, -0.912, -9.621], [-3.099, 1.791, -7.818], [-1.555, -0.89, -7.819], [-4.659, 4.482, -7.819], [-6.217, -3.593, -7.818], [-4.672, -0.909, -7.776], [-1.556, 4.5, -7.776], [-6.195, 1.787, -7.775], [-0.0, -0.002, -7.166], [-1.552, 2.69, -7.166], [-3.107, -0.0, -7.166], [-4.644, 2.689, -7.161], [-3.114, 5.392, -7.161], [-4.667, -2.704, -7.161], [-6.212, -0.001, -7.133], [-4.66, -2.696, -5.291], [-6.212, -0.001, -5.272], [-3.106, -0.0, -5.293], [-4.654, 2.691, -5.29], [-0.001, -0.001, -5.293], [-1.553, 2.689, -5.293], [-3.111, 5.382, -5.29], [-6.214, -3.588, -4.664], [-1.557, 4.482, -4.663], [-4.657, -0.9, -4.663], [-6.21, 1.796, -4.663], [-1.554, -0.895, -4.664], [-3.104, 1.792, -4.664], [-4.659, 4.482, -4.662], [-6.212, -3.586, -2.781], [-1.553, 4.483, -2.781], [-4.659, -0.897, -2.781], [-6.212, 1.793, -2.781], [-1.553, -0.897, -2.781], [-3.106, 1.793, -2.781], [-4.659, 4.483, -2.781], [-4.659, -2.69, -2.193], [-6.212, 0.0, -2.193], [-3.106, 0.0, -2.193], [-4.659, 2.69, -2.193], [0.0, 0.0, -2.193], [-1.553, 2.69, -2.193], [-3.106, 5.38, -2.193], [-4.659, -2.69, -0.294], [-6.212, 0.0, -0.294], [-3.106, 0.0, -0.294], [-4.659, 2.69, -0.294], [0.0, 0.0, -0.294], [-1.553, 2.69, -0.294], [-3.106, 5.38, -0.294], [-6.212, -3.586, 0.294], [-1.553, 4.483, 0.294], [-4.659, -0.897, 0.294], [-6.212, 1.793, 0.294], [-1.553, -0.897, 0.294], [-3.106, 1.793, 0.294], [-4.659, 4.483, 0.294], [-6.212, -3.586, 2.193], [-1.553, 4.483, 2.193], [-4.659, -0.897, 2.193], [-6.212, 1.793, 2.193], [-1.553, -0.897, 2.193], [-3.106, 1.793, 2.193], [-4.659, 4.483, 2.193], [-4.659, -2.69, 2.781], [-6.212, 0.0, 2.781], [-3.106, 0.0, 2.781], [-4.659, 2.69, 2.781], [0.0, 0.0, 2.781], [-1.553, 2.69, 2.781], [-3.106, 5.38, 2.781], [-4.659, -2.69, 4.692], [-6.212, 0.0, 4.692], [-3.106, 0.0, 4.692], [-4.659, 2.69, 4.692], [-0.0, 0.0, 4.692], [-1.553, 2.69, 4.692], [-3.106, 5.38, 4.692], [-6.212, -3.586, 5.259], [-1.553, 4.483, 5.258], [-4.659, -0.896, 5.259], [-6.212, 1.793, 5.259], [-1.553, -0.896, 5.258], [-3.106, 1.793, 5.258], [-4.659, 4.483, 5.259], [-1.552, 4.484, 7.179], [-4.658, 4.483, 7.179], [-6.212, 1.794, 7.18], [-1.553, -0.896, 7.179], [-3.105, 1.794, 7.179], [-4.658, -0.896, 7.179], [-6.211, -3.586, 7.181], [-3.105, 5.381, 7.73], [-4.658, 2.69, 7.732], [-6.211, 0.001, 7.732], [-1.553, 2.692, 7.731], [-4.658, -2.689, 7.732], [-1.554, 8.07, 7.732], [-3.106, 0.001, 7.732], [-6.213, 0.001, 9.662], [-4.659, 2.686, 9.662], [-4.657, -2.69, 9.662], [-3.109, 0.001, 9.661], [-3.107, 5.379, 9.66], [-1.555, 2.694, 9.661], [-0.006, -0.001, 9.663], [-6.214, -3.584, 10.248], [-4.656, 4.478, 10.249], [-1.554, 4.488, 10.251], [-1.563, -0.9, 10.252], [-4.661, -0.895, 10.254], [-6.217, 1.794, 10.254], [-3.105, 1.793, 10.255], [-0.068, 0.013, 12.672], [-4.609, -2.735, 12.67], [-1.514, 2.748, 12.7], [-4.683, 2.636, 12.714], [-6.2, 0.002, 12.73], [-3.116, 5.364, 12.737], [-3.117, 0.029, 12.737], [-1.448, 4.9, 15.456], [-4.744, 0.711, 15.456], [-2.288, -1.223, 15.471], [-4.312, 3.846, 15.49], [-1.891, 1.775, 15.539], [-5.272, -2.342, 15.582], [-7.114, 2.619, 15.601], [-0.785, 3.253, 18.152], [-4.078, -0.961, 18.13], [-6.526, 0.936, 18.136], [-1.202, 0.182, 18.173], [-3.66, 2.115, 18.125], [-6.086, 4.035, 18.168], [-3.203, 5.19, 18.126], [-1.428, 4.929, 20.737], [-4.757, 0.7, 20.733], [-7.218, 2.629, 20.808], [-1.871, 1.83, 20.799], [-4.311, 3.776, 20.747], [-5.204, -2.368, 20.745], [-2.3, -1.208, 20.795]]}, "structure_relaxed_in_r2scan": {"lattice_angstrom": [[-1.553, 8.069, 0.0], [-6.212, -5.38, 0.0], [0.281, -0.703, 37.968]], "species": ["Mg", "Mg", "Mg", "Mg", "Mg", "Mg", "Mg", "Mg", "Mg", "Mg", "Mg", "Mg", "Mg", "N", "N", "N", "N", "N", "N", "N", "Al", "Al", "Al", "Al", "Al", "Al", "Al", "N", "N", "N", "N", "N", "N", "N", "Al", "Al", "Al", "Al", "Al", "Al", "Al", "N", "N", "N", "N", "N", "N", "N", "Al", "Al", "Al", "Al", "Al", "Al", "Al", "N", "N", "N", "N", "N", "N", "N", "Al", "Al", "Al", "Al", "Al", "Al", "Al", "N", "N", "N", "N", "N", "N", "N", "Al", "Al", "Al", "Al", "Al", "Al", "Al", "N", "N", "N", "N", "N", "N", "N", "Al", "Al", "Al", "Al", "Al", "Al", "Al", "N", "N", "N", "N", "N", "N", "N", "Al", "Al", "Al", "Al", "Al", "Al", "Al", "N", "N", "N", "N", "N", "N", "N", "Al", "Al", "Al", "Al", "Al", "Al", "Al", "N", "N", "N", "N", "N", "N", "N", "Al", "Al", "Al", "Al", "Al", "Al", "Al", "Mg", "Mg", "Mg", "Mg", "Mg", "Mg", "Mg", "Mg", "Mg", "Mg", "Mg", "Mg", "Mg", "Mg", "Mg", "Mg", "Mg", "Mg", "Mg", "Mg", "Mg", "Mg", "Mg", "Mg", "Mg", "Mg", "Mg", "Mg"], "cartesian_positions_angstrom": [[-4.025, 2.764, -14.588], [-3.467, 5.877, -14.568], [-4.415, -0.317, -14.577], [-4.901, -3.255, -14.575], [-1.16, 4.0, -14.565], [-6.82, 1.707, -14.585], [-1.532, 0.901, -14.02], [-3.158, -1.661, -11.978], [-6.293, 3.487, -11.97], [-2.973, 3.579, -11.97], [-1.619, 6.295, -11.966], [-4.637, 0.934, -11.956], [-6.19, -1.856, -11.962], [-3.104, 5.401, -10.337], [-4.643, 2.679, -10.344], [-4.68, -2.701, -10.336], [-6.21, 0.0, -10.284], [-3.161, -0.031, -10.288], [-7.711, 2.658, -10.289], [-1.557, 2.752, -10.285], [-3.066, 1.771, -9.692], [-1.556, -0.848, -9.693], [-6.256, -3.612, -9.692], [-4.66, 4.484, -9.684], [-1.552, 4.51, -9.625], [-6.191, 1.78, -9.626], [-4.681, -0.911, -9.625], [-3.103, 1.79, -7.78], [-1.554, -0.891, -7.781], [-4.659, 4.482, -7.786], [-6.218, -3.59, -7.781], [-4.668, -0.909, -7.74], [-1.558, 4.498, -7.741], [-6.197, 1.791, -7.742], [-0.0, -0.0, -7.18], [-1.554, 2.69, -7.182], [-3.106, -0.001, -7.181], [-4.646, 2.691, -7.174], [-3.114, 5.391, -7.175], [-4.666, -2.704, -7.175], [-6.212, -0.0, -7.152], [-4.66, -2.696, -5.276], [-6.212, 0.0, -5.262], [-3.106, 0.001, -5.278], [-4.654, 2.692, -5.275], [-0.001, -0.0, -5.278], [-1.553, 2.689, -5.278], [-3.111, 5.383, -5.276], [-6.214, -3.588, -4.679], [-1.556, 4.483, -4.68], [-4.658, -0.899, -4.68], [-6.211, 1.796, -4.679], [-1.554, -0.895, -4.679], [-3.104, 1.793, -4.679], [-4.659, 4.483, -4.676], [-6.212, -3.586, -2.781], [-1.553, 4.483, -2.781], [-4.659, -0.897, -2.781], [-6.212, 1.793, -2.781], [-1.553, -0.897, -2.781], [-3.106, 1.793, -2.781], [-4.659, 4.483, -2.781], [-4.659, -2.69, -2.193], [-6.212, 0.0, -2.193], [-3.106, 0.0, -2.193], [-4.659, 2.69, -2.193], [0.0, 0.0, -2.193], [-1.553, 2.69, -2.193], [-3.106, 5.38, -2.193], [-4.659, -2.69, -0.294], [-6.212, 0.0, -0.294], [-3.106, 0.0, -0.294], [-4.659, 2.69, -0.294], [0.0, 0.0, -0.294], [-1.553, 2.69, -0.294], [-3.106, 5.38, -0.294], [-6.212, -3.586, 0.294], [-1.553, 4.483, 0.294], [-4.659, -0.897, 0.294], [-6.212, 1.793, 0.294], [-1.553, -0.897, 0.294], [-3.106, 1.793, 0.294], [-4.659, 4.483, 0.294], [-6.212, -3.586, 2.193], [-1.553, 4.483, 2.193], [-4.659, -0.897, 2.193], [-6.212, 1.793, 2.193], [-1.553, -0.897, 2.193], [-3.106, 1.793, 2.193], [-4.659, 4.483, 2.193], [-4.659, -2.69, 2.781], [-6.212, 0.0, 2.781], [-3.106, 0.0, 2.781], [-4.659, 2.69, 2.781], [0.0, 0.0, 2.781], [-1.553, 2.69, 2.781], [-3.106, 5.38, 2.781], [-4.657, -2.69, 4.678], [-6.21, -0.001, 4.678], [-3.104, -0.001, 4.678], [-4.658, 2.689, 4.678], [0.001, -0.001, 4.678], [-1.552, 2.69, 4.678], [-3.104, 5.379, 4.678], [-6.211, -3.587, 5.269], [-1.551, 4.483, 5.272], [-4.657, -0.897, 5.271], [-6.21, 1.792, 5.27], [-1.552, -0.898, 5.271], [-3.104, 1.792, 5.27], [-4.657, 4.482, 5.27], [-1.549, 4.483, 7.17], [-4.656, 4.482, 7.168], [-6.209, 1.791, 7.168], [-1.55, -0.899, 7.169], [-3.103, 1.791, 7.167], [-4.656, -0.898, 7.169], [-6.21, -3.588, 7.166], [-3.103, 5.378, 7.764], [-4.656, 2.687, 7.761], [-6.207, -0.001, 7.767], [-1.551, 2.688, 7.761], [-4.657, -2.691, 7.76], [-1.55, 8.068, 7.76], [-3.102, -0.001, 7.764], [-6.201, 0.0, 9.671], [-4.652, 2.688, 9.661], [-4.656, -2.692, 9.66], [-3.096, -0.0, 9.666], [-3.102, 5.377, 9.668], [-1.55, 2.69, 9.662], [0.007, 0.0, 9.66], [-6.21, -3.585, 10.288], [-4.657, 4.478, 10.287], [-1.544, 4.485, 10.288], [-1.545, -0.897, 10.294], [-4.645, -0.9, 10.302], [-6.206, 1.798, 10.294], [-3.101, 1.794, 10.295], [-0.098, 0.037, 12.764], [-4.611, -2.717, 12.751], [-1.525, 2.776, 12.787], [-4.708, 2.638, 12.801], [-6.205, 0.02, 12.816], [-3.122, 5.384, 12.823], [-3.144, 0.044, 12.82], [-1.444, 4.905, 15.524], [-4.765, 0.717, 15.514], [-2.298, -1.216, 15.531], [-4.306, 3.849, 15.552], [-1.9, 1.781, 15.584], [-5.27, -2.341, 15.629], [-7.121, 2.625, 15.644], [-0.8, 3.256, 18.213], [-4.107, -0.953, 18.19], [-6.547, 0.94, 18.186], [-1.216, 0.191, 18.232], [-3.673, 2.118, 18.179], [-6.1, 4.038, 18.226], [-3.225, 5.197, 18.197], [-1.447, 4.923, 20.785], [-4.769, 0.697, 20.777], [-7.222, 2.625, 20.847], [-1.878, 1.826, 20.852], [-4.323, 3.78, 20.804], [-5.215, -2.369, 20.787], [-2.32, -1.204, 20.852]]}}], "run_times": ["structure search with the learned potential PET-MAD, 3 runs (72 to 167 atoms): 334 to 794 s each on 16 vCPUs (Intel Xeon).", "r²SCAN relaxation in our DFT code, 3 runs (72 to 167 atoms): 123 to 144 s each on 16 vCPUs (AMD EPYC, Intel Xeon).", "r²SCAN single point in our DFT code (72 atoms): 115 s on 16 vCPUs (AMD EPYC).", "r²SCAN single point in our DFT code, 2 runs (92 to 167 atoms): 85 to 143 s each on 16 vCPUs (AMD EPYC)."]}